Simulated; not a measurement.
{"formula": "Sc2ZrNi9", "space_group": "P6_3/mmc", "property": "electric field gradients and quadrupole couplings", "method": {"name": "r²SCAN", "program": "our DFT code", "known_error": "In our tests on 74 crystals, none a known magnet or with a U, 83 quadrupole couplings lay typically 10% from the measured ones, but small ones can be far off, and in four salts with nearly degenerate d orbitals Fe's Mössbauer splittings were mostly 1.6 to 3 times too large."}, "notes": ["The gradients are for atoms at rest. Vzz is the tensor's principal value of largest size. A coupling is the size of eQVzz/h, for the isotope's tabulated quadrupole moment Q (Stone, IAEA, INDC(NDS)-0833, 2021). A site's number counts its element's sites in the structure's order.", "The gradient at Ni1, Ni2, Ni3 and Ni4 is less sure than the known error says. In our repeats of gradients over 0.3 × 10²¹ V/m² that passed our other checks, our DFT code's and VASP's sizes differed by over a quarter at 17 of 48 sites of Ni and 12 of 44 of Ir, against 4% of all others.", "The gradients are those of the magnetic state, whose order, uneven filling of the orbitals or slight distortion can give a site a gradient or an asymmetry that the structure's symmetry forbids. Where it makes a site's atoms differ, the largest is given. An NQR line leaves out the hyperfine field of that order, which would split it."], "caution": "Some of these results are doubtful; see the notes after them.", "structure": {"cell": {"a": 4.763, "c": 15.711}, "sites": [["Sc", "4f", "1/3", "2/3", 0.0412], ["Zr", "2c", "1/3", "2/3", 0.25], ["Ni", "2a", 0, 0, 0], ["Ni", "2b", 0, 0, 0.25], ["Ni", "2d", "1/3", "2/3", 0.75], ["Ni", "12k", 0.1676, 0.3352, 0.6245]], "relaxed_in": "r²SCAN", "starting_structure": "a calculated one from the Alexandria database"}, "values": {"sites": {"Sc": {"Vzz_1e21_V_per_m2": 0.21, "asymmetry": 0.0, "Vzz_axis": "along c", "isotope": "45Sc", "quadrupole_coupling_size_MHz": 1.1, "highest_NQR_line_MHz": 0.236}, "Zr": {"Vzz_1e21_V_per_m2": 7.86, "asymmetry": 0.0, "isotope": "91Zr", "quadrupole_coupling_size_MHz": 33.4, "highest_NQR_line_MHz": 10.0}, "Ni1": {"Vzz_1e21_V_per_m2": -1.99, "asymmetry": 0.0, "isotope": "61Ni", "quadrupole_coupling_size_MHz": 7.79, "highest_NQR_line_MHz": 3.89}, "Ni2": {"Vzz_1e21_V_per_m2": 0.98, "asymmetry": 0.0, "isotope": "61Ni", "quadrupole_coupling_size_MHz": 3.84, "highest_NQR_line_MHz": 1.92}, "Ni3": {"Vzz_1e21_V_per_m2": -0.81, "asymmetry": 0.0, "isotope": "61Ni", "quadrupole_coupling_size_MHz": 3.16, "highest_NQR_line_MHz": 1.58}, "Ni4": {"Vzz_1e21_V_per_m2": -3.44, "asymmetry": 0.26, "isotope": "61Ni", "quadrupole_coupling_size_MHz": 13.5, "highest_NQR_line_MHz": 6.81}}}, "ground_state": {"method": "r²SCAN", "program": "our DFT code", "energy_above_hull_meV_per_atom": 14, "magnetic_order": "ferromagnetic", "kind_of_order_is_decided_in_this_method": false}, "notes_on_the_results": {"notes": ["At Zr, Ni1, Ni2, Ni3 and Ni4, a coarser mesh of k-points may change the gradient by up to a quarter, or by 0.04 × 10²¹ V/m² where it is small.", "The remaining notes are on the crystal's structure and ground state.", "The magnetic order is undecided, since the lowest states are too close to rank with confidence. DFT often gives a metal weak moments that the real one lacks, so this one's may not be real."]}, "run_times": {"this_property": ["Our DFT code, r²SCAN single point with electric field gradients, 2 runs (24 atoms, spin-polarised): 67 s (484 k-points) and 2.2 min (784 k-points) on 16 vCPUs (AMD EPYC)."]}}